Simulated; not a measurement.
{"formula": "CaRhIrO6", "space_group": "P-31c", "property": "Mössbauer parameters", "of": {"nucleus": "193Ir"}, "method": {"name": "r²SCAN", "program": "dft", "known_error": "These runs use the DFT code's usual PAW data, as the ground state did."}, "notes": ["The hyperfine field rests on the calculated magnetic order, leaves out its orbital and dipolar parts, which can be as large, and isn't given as a value. It has hardly been tested at this nucleus, and may be several times off.", "Spin–orbit coupling is left out, which can move the gradients at and beside Ir. In our tests it moved some heavy elements' by next to nothing, and Bi's in Bi₂Se₃ by over half.", "The gradients are those of the magnetic state, whose order, uneven filling of the orbitals or slight distortion can give a site a gradient or an asymmetry that the structure's symmetry forbids.", "The gradient at Ir depends on how its open d shell is filled, which spin–orbit coupling, left out here, can change. In our tests on four salts of Fe with nearly degenerate d orbitals, the splittings were mostly 1.6 to 3 times too large.", "The remaining notes are on the crystal's structure and ground state.", "The magnetic orders were compared without spin–orbit coupling, which is strong on Rh and Ir, and can change which is lowest.", "r²SCAN can choose the wrong magnetic order, or give one to a crystal that really has none."], "caution": "The crystal's structure or ground state is in some doubt; see the notes after the results.", "structure": {"cell": {"a": 5.173, "c": 9.9}, "sites": [["Ca", "2b", 0, 0, 0], ["Rh", "2c", "1/3", "2/3", 0.25], ["Ir", "2d", "2/3", "1/3", 0.25], ["O", "12i", 0.0049, 0.3684, 0.644]], "relaxed_in": "r²SCAN", "starting_structure": "a calculated one from the Alexandria database"}, "values": {"sites": {"Ir": {"isomer_shift_mm_per_s": 0.57, "quadrupole_splitting_mm_per_s": 1.33, "Vzz_1e21_V_per_m2": 8.53, "asymmetry": 0.2, "Vzz_axis": "at 63° to its shortest bond (to O)", "contact_hyperfine_field_T": null}}}, "ground_state": {"method": "r²SCAN", "program": "dft", "energy_above_hull_meV_per_atom": 38, "magnetic_order": "antiferromagnetic", "kind_of_order_is_decided_in_this_method": false}, "notes_on_the_results": {"notes": ["The parameters are for atoms at rest. Velocities are for the γ ray of 73 keV. The splitting has the sign of eQVzz, for the ground level's tabulated quadrupole moment Q of +751 mb (Stone, IAEA, INDC(NDS)-0833, 2021).", "At Ir the calculation gives a contact hyperfine field of size 56.8 T.", "By Löwdin's projections in the DFT code, Ir's d orbitals hold 6.65 electrons, and dxy + dx²−y² − (dxz + dyz)/2 − dz² is −0.04, with z along the axis of Vzz. These counts move charge from anions to cations, so they compare only between sites with like neighbours, and to about 0.03 electron. A positive imbalance makes Vzz more positive, but uneven p orbitals, which aren't counted, often outweigh it.", "The isomer shift is against Ir metal, from the density at the nucleus by a straight line that is fitted to the measured shifts of 7 sites. So few sites make the known error itself unsure, and five of them are complex ions, which we calculated in salts of our own choice.", "The remaining notes are on the crystal's structure and ground state.", "The magnetic order is undecided, since the states that were compared may fill their orbitals differently.", "In its magnetic order, a distortion strains the crystal by up to 1.1% and shifts atoms by up to 0.02 Å, which is averaged out in the structure that is given.", "The ground state's band edges weren't searched for again with spin–orbit coupling, so its gap with that may be too wide.", "Without a U, the gap in r²SCAN of a compound with moments on an open d shell can be several times too narrow."]}, "run_times": {"this_property": ["r²SCAN single point with electric field gradients (36 atoms, 90 k-points, spin-polarised): 41 s on 16 vCPUs (Intel Xeon).", "r²SCAN single point (36 atoms, 90 k-points, spin-polarised): 50 s on 16 vCPUs (AMD EPYC).", "Together these used 24 vCPU-minutes."]}}